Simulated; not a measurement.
{"formula": "Ag2CuAsSe4", "space_group": "I-4", "property": "surface energy and work function", "of": {"face": "(0 0 1)", "terminations": ["half a plane of Se, with AgCu at 1.32 Å beneath it as cut", "half a plane of Se, with AgAs at 1.39 Å beneath it as cut"]}, "method": {"name": "r²SCAN+rVV10 on a slab", "program": "dft", "known_error": "In our r²SCAN tests, work functions were 0.2 eV too low on average and up to 0.7 (37 faces of 16 crystals), and five elements' mean surface energies within 21% of measurement; compounds' are untested."}, "notes": ["The surface stress is rough: in our test on one face of a metal, it went from 0.8 to 1.9 N/m with the mesh and the thickness.", "The cut leaves half of one plane on each side, and a face that ends in a whole plane can have very different values.", "The cut breaks 5.7 Ag–Se (2.61 to 2.66 Å), 2.8 As–Se (2.39 Å) and 2.8 Cu–Se (2.37 Å) bonds per nm², for the two new faces together.", "The slab's two sides differ, so its energy and stress are their means, and any pair of numbers is in the order of the terminations.", "The slab is bare and stoichiometric. A learned potential (PET-OMat) chose its cut and starting positions, from which r²SCAN+rVV10 relaxed it, with its middle held. A reconstruction may have been missed, and no other thickness was tried.", "The remaining notes are on the crystal's structure and ground state.", "r²SCAN+rVV10 puts Cu's and Ag's filled d levels too high, so such a compound's gap is typically 0.6 to 1.1 eV too narrow, and can close."], "caution": "Some of these results are doubtful; see the notes after them.", "structure": {"cell": {"a": 5.946, "c": 10.825}, "sites": [["Ag", "2a", 0, 0, 0], ["Ag", "2c", 0, 0.5, 0.25], ["Cu", "2b", 0, 0, 0.5], ["As", "2d", 0, 0.5, 0.75], ["Se", "8g", 0.214, 0.2524, 0.622]], "relaxed_in": "r²SCAN+rVV10", "starting_structure": "a calculated one from the Alexandria database", "slab": {"atoms": 24, "thickness_A": 16.2, "surface_cell": {"a": 5.95, "b": 5.95, "gamma": 90.0}}}, "values": {"mean_surface_energy_J_per_m2": 0.57, "work_function_eV": [5.07, 5.82], "mean_tensile_surface_stress_averaged_over_directions_N_per_m": 0.5, "outer_atoms_move_out_from_slab_middle_A": [{"Se": -0.08}, {"Se": -0.08}]}, "ground_state": {"method": "r²SCAN+rVV10", "program": "dft", "energy_above_hull_meV_per_atom": 35, "magnetic_order": "none"}, "notes_on_the_results": {"notes": ["Relaxing forms new Se–Se bonds of 2.45 Å.", "It moves Se atoms by up to 1.2 Å, so the values are of a face that has rearranged, and may no longer end as it was cut.", "Another cut of this face gives 0.54 J/m², as the mean of its two sides."]}, "run_times": {"this_property": ["The learned potential PET-OMat, first guess at the structure, which DFT may not use (8 atoms): 9 s on 4 vCPUs (AMD EPYC).", "The learned potential PET-OMat, screening and relaxations of candidate slabs, 3 runs (at most 112 atoms): from 88 s (1 face) to 5.2 min (14 faces) on 16 vCPUs, summing to 8.3 min.", "r²SCAN+rVV10 relaxation in a fixed cell, 6 runs (cell with vacuum): from 1.7 min (24 atoms, 36 k-points, 9 steps) to 6.5 min (48 atoms, 18 k-points, 15 steps) on 16 vCPUs, summing to 20 min.", "r²SCAN+rVV10 single point, 12 runs: from 22 s (8 atoms, 1,024 k-points) to 3.3 min (24 atoms, 80 k-points, cell with vacuum) on 16 vCPUs, summing to 18 min.", "r²SCAN+rVV10 single point with band energies, 2 runs (48 atoms, cell with vacuum): 2.7 min (50 k-points, bands at 22 k-points) and 3.0 min (32 k-points, bands at 17 k-points) on 16 vCPUs (AMD EPYC).", "Together these used 14 vCPU-hours.", "These runs were for 6 cuts of its faces together."]}}